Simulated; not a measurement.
{"formula": "AgTe2Se3", "space_group": "I4/mmm", "property": "optical response and colour of a metal", "method": {"name": "r²SCAN+rVV10", "program": "dft", "known_error": "In our tests on 21 metals, its reflectance near 633 nm missed the measured one by 4 percentage points in the median, but by 19 to 28 in copper, TiN and AuAl₂, and in an earlier test by 38 in VN."}, "notes": ["The spectrum is that of independent particles, without local fields or spin–orbit coupling. The free electrons' damping isn't calculated, but taken as 0.1 eV. The transitions between bands are smeared by 0.1 eV, and their lifetimes, which would smooth peaks and dips, are left out.", "Local fields would change ε most for light polarised perpendicular to its layers.", "The lowest plasmon is taken as the first energy at which ε₁ rises through zero with an ε₂ under 2, or under 5 if that zero is sharp. The strongest peak of energy loss can lie far higher."], "values": {"unscreened_plasma_energy_of_free_electrons_eV": 6.12, "least_unscreened_plasma_energy_over_polarisations_eV": 2.57, "polarisation_of_plasmon_and_onset": "across c", "lowest_plasmon_eV": 6.57, "interband_onset_eV": null, "reflectance_percent": {"450 nm": 80, "550 nm": 75, "633 nm": 76, "650 nm": 76}, "permittivity_at_633_nm": {"ε1": -15, "ε2": 8.9}, "dip_in_reflectance": {"wavelength_nm": 570, "reflectance_percent": 74}, "interband_ε2": {"0.5 eV": 153, "0.75 eV": 103, "1 eV": 37, "1.25 eV": 22, "1.5 eV": 13, "2 eV": 8.3, "3 eV": 11, "5 eV": 2.9}, "plasmonic_quality_−ε1/ε2_at_633_nm": 1.6, "colour_CIELAB": {"L*": 89, "a*": 1, "b*": -3, "C*": 3}, "sunlight_absorbed_by_an_opaque_piece_percent": 23, "daylight_through_a_10_nm_film_percent": 24, "width_of_hyperbolic_range_eV": 0.43, "absorption_of_a_small_sphere_in_water_um2_per_um3": {"400 to 700 nm": 7.4, "700 to 1350 nm": 2.4}, "mean_interband_ε2_from_800_to_2500_nm": 61}, "structure": {"cell": {"a": 4.089, "c": 18.257}, "sites": [["Ag", "2a", 0, 0, 0], ["Te", "4e", 0, 0, 0.3468], ["Se", "2b", 0, 0, 0.5], ["Se", "4e", 0, 0, 0.1463]], "relaxed_in": "r²SCAN+rVV10", "starting_structure": "a calculated one from the Alexandria database"}, "ground_state": {"method": "r²SCAN+rVV10", "program": "dft", "energy_above_hull_meV_per_atom": 44, "magnetic_order": "none"}, "notes_on_the_results": {"notes": ["A reflectance is a flat surface's at normal incidence, and the colour is that of its mirror reflection in daylight. They and ε are means over polarisations. The film is free-standing, and the sunlight is AM1.5G. The sphere is far smaller than the wavelength, and a value for a range is a mean over photon energy. The dip is the lowest clear local minimum from 390 to 750 nm, and its place is only rough.", "The crystal is so anisotropic that the film is calculated from the whole tensor of ε, and not from its mean. The film's value is the daylight that passes through flat grains which are much wider than the wavelength, averaged over all their orientations, for unpolarised light that falls face on. A single crystal 10 nm thick would pass 20 to 30%, depending on its orientation. A film whose grains are far smaller than its thickness would pass 26%, by Bruggeman's effective medium. We haven't tested either model of the grains against a measured film, and grains of a size between them can give a value outside both.", "The free electrons' plasma energy is 6.12 eV (7.3 across c and 2.6 along c). The plasmon is given for light polarised across c, where the crystal conducts best. With the transitions between bands, the lowest plasmon lies at 6.57 eV, where that polarisation's ε₁ rises through zero and ε₂, with the free electrons' part, is 1.8. By axis, the lowest plasmons are: 6.57 eV across c and 5.48 eV (a zero at 0.40 eV is too damped) along c.", "Up to 8 eV, the mean ε₂ of the transitions between bands has local peaks of 164 at 0.6 eV, 17 at 2.8 eV and 3.4 at 5.4 eV. For light polarised across c, the ε₂ of the transitions between bands is already over 1 at 0.3 eV, the lowest energy that is looked at, so no onset is given. A clear window, in which it stays under 1 just above the plasmon, is looked for only where the plasmon lies under 5 eV.", "At 633 nm, by axis, ε is −28 + 6.3i across c and 11 + 14i along c. Depending on the polarisation, it reflects 92% across c and 43% along c, a contrast of 49 points.", "Between 0.5 and 5 eV, a small sphere of it in water absorbs with its most prominent peak at 4.68 eV, where its cross-section for each volume is 159 μm² per μm³ and ε is −3.5 + 1.8i for the polarisation that absorbs most. The sphere's plasmon needs ε₁ near −3.5 and a small ε₂.", "From 2.15 eV to 2.58 eV the crystal is hyperbolic: ε₁ is negative for one polarisation and positive for another, and in both larger in size than ε₂. The loss matters least at 2.28 eV, where ε is −20 + 4.7i across c and 16 + 14i along c. Its lower end is set by the positive ε₁, and just beyond it ε is 12 + 13i along c. Its upper end is set by the positive ε₁, and just beyond it ε is 23 + 23i along c."]}, "run_times": {"this_property": ["r²SCAN+rVV10 single point with independent-particle optics (6 atoms, 512 k-points, 95 bands, k·p interpolation between the k-points): 79 s on 4 vCPUs (AMD EPYC)."]}}